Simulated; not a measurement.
{"stack_from_the_bottom_up": "Rh(111) | about 3 O atoms per nm² | Rh(111)", "subject": "The electrical resistance and the adhesion of a join that holds foreign atoms, such as an etch, a precursor or the air leaves, as at the floor of a via in a chip's wiring.", "series": ["Conductors on both sides of about 3 O atoms per nm² (what changes is the conductor)", "Rh(111) | about 3 O atoms per nm² | another conductor (what changes is that conductor, and with it the match of the lattices)", "O between two crystals of Rh(111) (what changes is its amount)", "About 3 foreign atoms per nm² between two crystals of Rh(111) (what changes is their element)"], "method": {"structure": "Plane-wave PAW r²SCAN in our DFT code, at 0 K, with a smooth cutoff centred on 540 eV and no spin–orbit coupling. The slab has 91 atoms and 56 Å², with vacuum beyond it and a dipole correction. Its crystals share one plane lattice, at which each bulk was relaxed along the normal. Each lead's outer planes keep that bulk's spacing, and the upper ones move as one block. The rest was relaxed with 16 k-points in the plane and 0.2 eV of Gaussian smearing, without spin.", "search": "The learned potentials PET-MAD-XS and PET-MAD proposed forms, in 1,080 relaxations and short anneals. Those varied each crystal's translation and twin, the foreign atoms' places, and the number of each lead's atoms at its face (by whole formula units), which come from or go to its bulk. 4 of 4 independent searches ended within 0.01 J/m² of PET-MAD's lowest. r²SCAN relaxed 14 forms, and the lowest that kept both leads' crystals whole is given. The faces, their orientation and the repeat were chosen, and the foreign atoms were kept at the join and from forming a gas's molecules, so their loss wasn't tried.", "resistance": "Landauer transmission at zero bias between two semi-infinite perfect crystals, from plane-wave PAW DFT in our DFT code, in r²SCAN, PBEsol and LDA, all on one structure. The junction's potential comes from a slab of 181 atoms, with about 15 Å or more of each crystal, k-points that span 38 Å or more, a Gaussian smearing of 0.1 eV and no search for lower electronic states. Each crystal's potential comes from a bulk run of its own. The plane waves fade out smoothly around 540 eV in r²SCAN, 510 eV in PBEsol and 540 eV in LDA. The conductance per area, G, is averaged over the electrons' energies at 300 K, with the atoms at rest, and is summed over 100 inequivalent k-points in r²SCAN, on a fixed mesh of 14×14. With G₁ and G₂ the perfect crystals' ballistic conductances, the specific resistance is 1/G − (1/G₁ + 1/G₂)/2, a formula that takes the arriving electrons' directions to be randomised. G is both spins' sum, as if they mixed freely in the crystals. 1 fΩ m² is 10⁻¹⁵ Ω m².", "adhesion": "The work of separation is the least that was found for a cut at the join, with the foreign atoms free to take any place on either face, so a fast crack may need more. The leads' atoms only relax after each such move, though that can rebuild a face. None comes from or goes to the bulk on parting, so the faces keep any vacancies of the join. The potentials relaxed 688 partings, and r²SCAN their best 6. Those came from two independent searches, whose works agreed within 0.01 J/m². They tried other places for the foreign atoms only in cuts that ran among them or within about a plane of the nearest, though then from any depth, and only relaxed the other cuts. Each half keeps the stack's plane lattice, and was shaken and relaxed by r²SCAN, with no other search for reconstructions. The energies are single points with 28 k-points and 0.15 eV of smearing, extrapolated to none, each with a search for lower electronic states, which tries other magnetic orders in r²SCAN only. PBEsol and RPBE use r²SCAN's structures, scaled evenly to their own mean volume of the two leads."}, "checks_and_errors": {"resistance": "This method missed its lab check. On sharp joins of 27 pairs of elemental metals, the main method differed from the resistances measured in cold, mostly sputtered multilayers by a factor of 1.8 on average, with 16 too high, and several off by over threefold. A magnet counted by a quarter of the sum of its two spins' resistances. Without the 4 pairs that mix most in those samples the mean factor was 1.6. Where two pairs' measurements differ by over 75%, it ordered them rightly 83% of the time. Through a layer of h-BN it was many orders of magnitude under the one measurement, whose transferred sheet may not have been in clean contact. We found no usable measurement for a conducting liner, a residue or a compound's join. As a second code, SIESTA with TBtrans repeated 88 of our smaller junctions in PBEsol, on the same structures and by the same formula. Of those, 53 had a liner or residue, and 81 were drawn at random. It gave no result on 2 more. It hadn't finished 2 more. Our DFT code's whole resistance differed from SIESTA's by a median 1.9%, and by at most 17%.", "adhesion": "Works of adhesion missed our lab check, on 12 similar pairs, nearly all with Cu. Clean cells at 0 K differed from the measurements, most of which were made hot, by 99% of their size on average (10 too high).", "our_tests_of_these_stacks": "In 12 stacks, longer leads with refined k-points moved the resistance by under 4%, but by 9% through graphene. In eight, denser k-points moved the work by under 1%. The structure is far less sure. Nearly tied forms have differed twofold in resistance. In ten such joins a repeat of 1.6 to 2 times the area, with nearly the same amount, changed the resistance by a median 11% and by up to 33%. It changed the work by a median 11% and by up to 43%, except that the weakest join's doubled. Those changes include any misses of the searches. In 12 drawn at random, a search of twice the effort from another seed ended over 0.01 J/m² lower twice and higher twice, by up to 0.09 J/m² (about 4% of a typical work). ", "limits": "A join with foreign atoms is in the lowest form that was found with the conductors' faces free to rearrange, and not as a process would leave it. Leads of one conductor are aligned or twinned, so their clean join has no ordinary grain boundary and little or no resistance, whereas two conductors' has its own. The repeat is too small for wide islands. Semilocal functionals can make an oxide or a halide conduct too well."}, "layers_in_r²SCAN": {"lower Rh": {"crystal": "fcc", "surface_cells": 9, "principal_strains_in_the_plane_percent": [0.0, 0.0], "strain_along_the_normal_percent": 0.0}, "O": {"atoms": {"O": 2}, "atoms_per_nm2": 3.6, "range_of_their_heights_A": 0.85}, "upper Rh": {"crystal": "fcc", "surface_cells": 9, "principal_strains_in_the_plane_percent": [0.0, 0.0], "strain_along_the_normal_percent": 0.0, "least_angle_between_its_closest_rows_and_those_of_the_crystal_below_deg": 0, "orientation": "the lower lead's"}, "the_conductor's_atoms_at_the_join_beyond_two_perfect_faces": -1}, "resistance": {"by_method": {"r²SCAN": {"specific_resistance_fOhm_m2": 0.183, "conductance_per_fOhm_m2": 1.555, "perfect_crystal's_ballistic_conductance_per_fOhm_m2": 2.17, "percent_of_channels_reflected": 28.4, "specific_resistance_by_spin_fOhm_m2": {"up": 0.367, "down": 0.362}, "change_in_the_resistance_on_every_other_k_point_percent": 3.3}, "PBEsol": {"specific_resistance_fOhm_m2": 0.18, "conductance_per_fOhm_m2": 1.558, "perfect_crystal's_ballistic_conductance_per_fOhm_m2": 2.17, "percent_of_channels_reflected": 28.1, "specific_resistance_by_spin_fOhm_m2": {"up": 0.364, "down": 0.364}, "change_in_the_resistance_on_every_other_k_point_percent": 2.1}, "LDA": {"specific_resistance_fOhm_m2": 0.179, "conductance_per_fOhm_m2": 1.562, "perfect_crystal's_ballistic_conductance_per_fOhm_m2": 2.17, "percent_of_channels_reflected": 28.0, "specific_resistance_by_spin_fOhm_m2": {"up": 0.361, "down": 0.361}, "change_in_the_resistance_on_every_other_k_point_percent": 2.2}}, "range_across_methods_as_percent_of_their_mean": 2.1, "what_it_adds_to_a_via_of_10_by_10_nm_in_r²SCAN_ohm": 1.83, "spin": "r²SCAN's resistance is with spin, and with moments of up to 0.3 μB at or near the join. Without spin the same structure has 0.184 fΩ m² (within 1%). PBEsol and LDA lost those moments, which may be an artefact of r²SCAN, so the value without spin is the one to compare across methods.", "r²SCAN_without_spin": {"specific_resistance_fOhm_m2": 0.184, "conductance_per_fOhm_m2": 1.551, "perfect_crystal's_ballistic_conductance_per_fOhm_m2": 2.17, "percent_of_channels_reflected": 28.6, "change_in_the_resistance_on_every_other_k_point_percent": 2.6}}, "adhesion": {"the weakest cut": {"work_of_separation_J_m2": {"r²SCAN": 3.31, "PBEsol": 3.58, "RPBE": 2.45}, "O_atoms_on_each_half": {"lower": 0, "upper": 2}, "outer_layers_of_each_relaxed_half_ending_at_its_face": {"lower": "9 Rh / 9 Rh", "upper": "9 Rh / 8 Rh / 2 O"}, "work_functions_of_the_parted_faces_in_r²SCAN_eV": {"lower half": 5.14, "upper half": 5.52}}}, "other_low_forms": [{"r²SCAN_energy_over_the_given_form_J_m2": 0.059, "r²SCAN_specific_resistance_fOhm_m2": 0.166}, {"r²SCAN_energy_over_the_given_form_J_m2": 0.059, "r²SCAN_specific_resistance_fOhm_m2": 0.166}], "with_copper_for_comparison": {"Cu(111) | about 3 O atoms per nm² | Cu(111)": {"specific_resistance_fOhm_m2": {"r²SCAN": 0.345, "PBEsol": 0.337, "LAK": 0.352}, "work_of_separation_J_m2": {"r²SCAN": 2.54, "PBEsol": 2.65, "RPBE": 1.66}}}, "bonds_and_charges_in_r²SCAN": {"O": {"its_atoms": {"O": {"atoms": 2, "mean_bader_charge_e": -0.79, "mean_hirshfeld_moment_muB": 0.0}}, "their_neighbours": {"O-O": {"shortest_A": 2.38}, "O-Rh": {"shortest_A": 1.94, "within_2.5_A": {"for_each_atom": 3.0, "mean_A": 1.94}}}, "the_leads'_atoms_within_its_range_of_heights": {"Rh": {"atoms": 8, "mean_bader_charge_e": 0.13, "mean_hirshfeld_moment_muB": 0.11}}, "the_leads'_atoms_that_it_touches_beyond_that_range": {"Rh": {"atoms": 2, "mean_bader_charge_e": 0.23, "mean_hirshfeld_moment_muB": 0.03}}}, "the leads' deeper relaxed planes": {"lower Rh": {"Rh": {"atoms": 18, "mean_bader_charge_e": 0.0, "mean_hirshfeld_moment_muB": -0.05}}, "upper Rh": {"Rh": {"atoms": 17, "mean_bader_charge_e": 0.0, "mean_hirshfeld_moment_muB": 0.08}}}, "net_bader_charge_e_per_nm2": {"O": -2.8}}, "notes": ["From the bottom up, the repeat's layers of atoms around the O are 9 Rh / 9 Rh / 8 Rh + 2 O (over 0.8 Å) / 9 Rh / 9 Rh, with 2.2, 2.2, 2.2 and 2.2 Å between their mean heights. The plane there that the fewest bonds between the leads' atoms cross has 85% as many as in the lower crystal, counting a bond as fading from 2.77 to 3.09 Å.", "In PBEsol and LDA: some or all of the moments that the run started with faded.", "The largest moment between the leads is 0.3 μB in r²SCAN, 0.0 μB in PBEsol and 0.0 μB in LDA.", "r²SCAN found moments of up to 0.4 μB in the stack, 0.4 μB in the lower half and 0.5 μB in the upper half, counting the slab's far faces. The other methods' single points lost them, so those moments may be an artefact of r²SCAN."], "structure": {"about": "The relaxed slab. Its first 18 atoms and its next 18 are perfect crystal, which the lower and the upper lead continue.", "cell_A": [[8.0627, 0.0, 0.0], [-4.0313, 6.9825, 0.0], [0.0, 0.0, 33.0]], "atoms_A": [["Rh", 2.688, 3.103, 8.694], ["Rh", 1.344, 5.431, 8.694], ["Rh", 4.031, 0.776, 8.694], ["Rh", 5.375, 3.103, 8.694], ["Rh", 4.031, 5.431, 8.694], ["Rh", 6.719, 0.776, 8.694], ["Rh", 0.0, 3.103, 8.694], ["Rh", -1.344, 5.431, 8.694], ["Rh", 1.344, 0.776, 8.694], ["Rh", 1.344, 3.879, 6.5], ["Rh", 0.0, 6.207, 6.5], ["Rh", 2.688, 1.552, 6.5], ["Rh", 4.031, 3.879, 6.5], ["Rh", 2.688, 6.207, 6.5], ["Rh", 5.375, 1.552, 6.5], ["Rh", -1.344, 3.879, 6.5], ["Rh", -2.688, 6.207, 6.5], ["Rh", 0.0, 1.552, 6.5], ["Rh", 2.651, 4.683, 24.129], ["Rh", 5.339, 0.028, 24.129], ["Rh", 3.995, 2.356, 24.129], ["Rh", 5.339, 4.683, 24.129], ["Rh", 8.026, 0.028, 24.129], ["Rh", 6.683, 2.356, 24.129], ["Rh", -0.036, 4.683, 24.129], ["Rh", 2.651, 0.028, 24.129], ["Rh", 1.308, 2.356, 24.129], ["Rh", 3.995, 3.908, 26.324], ["Rh", 2.651, 6.235, 26.324], ["Rh", 5.339, 1.58, 26.324], ["Rh", -1.38, 3.908, 26.324], ["Rh", -2.724, 6.235, 26.324], ["Rh", -0.036, 1.58, 26.324], ["Rh", 1.308, 3.908, 26.324], ["Rh", -0.036, 6.235, 26.324], ["Rh", 2.651, 1.58, 26.324], ["Rh", 6.731, 0.78, 15.292], ["Rh", 5.37, 3.11, 15.272], ["Rh", 4.057, 5.447, 15.244], ["Rh", 1.354, 0.773, 15.294], ["Rh", 0.006, 3.095, 15.292], ["Rh", -1.34, 5.439, 15.276], ["Rh", 4.029, 0.772, 15.276], ["Rh", 2.69, 3.079, 15.245], ["Rh", 1.393, 5.405, 15.17], ["Rh", 5.379, 1.55, 13.081], ["Rh", 4.03, 3.882, 13.072], ["Rh", 2.697, 6.216, 13.061], ["Rh", 0.004, 1.552, 13.083], ["Rh", -1.338, 3.88, 13.082], ["Rh", -2.673, 6.21, 13.068], ["Rh", 2.695, 1.542, 13.068], ["Rh", 1.342, 3.868, 13.061], ["Rh", 0.009, 6.204, 13.067], ["Rh", 4.033, 2.329, 10.865], ["Rh", 2.688, 4.656, 10.863], ["Rh", 5.374, 0.004, 10.863], ["Rh", -1.344, 2.329, 10.871], ["Rh", -2.687, 4.653, 10.865], ["Rh", 0.0, 0.001, 10.866], ["Rh", 1.342, 2.327, 10.866], ["Rh", -0.003, 4.655, 10.863], ["Rh", 2.676, 0.006, 10.873], ["Rh", 2.662, 0.02, 17.513], ["Rh", 1.309, 2.32, 17.51], ["Rh", -0.063, 4.596, 17.58], ["Rh", 5.4, 0.094, 17.58], ["Rh", 3.967, 2.267, 17.443], ["Rh", -0.004, 0.044, 17.51], ["Rh", -1.357, 2.343, 17.51], ["Rh", -2.662, 4.75, 17.444], ["Rh", -0.032, 6.232, 19.749], ["Rh", 2.637, 1.579, 19.728], ["Rh", 1.279, 3.895, 19.776], ["Rh", 2.648, 6.264, 19.775], ["Rh", 5.341, 1.587, 19.744], ["Rh", 3.943, 3.938, 19.842], ["Rh", -2.731, 6.248, 19.728], ["Rh", -0.047, 1.585, 19.728], ["Rh", -1.385, 3.901, 19.744], ["Rh", 1.307, 5.459, 21.959], ["Rh", 3.992, 0.807, 21.951], ["Rh", 2.644, 3.126, 21.965], ["Rh", 3.996, 5.47, 21.965], ["Rh", 6.675, 0.816, 21.966], ["Rh", 5.33, 3.137, 21.959], ["Rh", -1.384, 5.461, 21.951], ["Rh", 1.305, 0.806, 21.951], ["Rh", -0.05, 3.132, 21.966], ["O", 3.63, 4.115, 17.929], ["O", 1.703, 5.231, 17.084]]}, "run_times": ["r²SCAN relaxation of a bulk crystal, in our DFT code (1 atoms): 5 s on 8 vCPUs (AMD EPYC).", "r²SCAN relaxation of the bulk crystals on their common plane lattice, in our DFT code (1 atoms): 7 s on 8 vCPUs (AMD EPYC).", "search for the stack's forms with the learned potentials PET-MAD-XS and PET-MAD, 4 runs (91 atoms): 864 to 1,571 s each on 16 vCPUs (AMD EPYC, Intel Xeon).", "r²SCAN relaxation of the stack, in our DFT code, 14 runs (90 to 92 atoms): 16 to 25 s each on one H200.", "r²SCAN single point of a strained bulk crystal, in our DFT code (1 atoms): 11 s on 8 vCPUs (AMD EPYC).", "r²SCAN single point, in our DFT code, 5 runs (45 to 91 atoms): 55 to 133 s each on one H200.", "search for the weakest cut with the learned potentials PET-MAD-XS and PET-MAD, 2 runs (91 atoms): 97 to 135 s each on 16 vCPUs (AMD EPYC).", "r²SCAN relaxation of one of the parted halves, in our DFT code, 8 runs (45 to 55 atoms): 9 to 15 s each on one H200.", "r²SCAN relaxation of one of the parted halves, in our DFT code, 3 runs (36 to 37 atoms): 63 to 69 s each on 16 vCPUs (AMD EPYC).", "r²SCAN relaxation of one of the parted halves, in our DFT code (46 atoms): 10 s on one H100.", "PBEsol relaxation of a bulk crystal, in our DFT code (1 atoms): 4 s on 16 vCPUs (AMD EPYC).", "PBEsol single point, in our DFT code, 3 runs (45 to 91 atoms): 15 to 25 s each on one H200.", "RPBE relaxation of a bulk crystal, in our DFT code (1 atoms): 6 s on 16 vCPUs (AMD EPYC).", "RPBE single point, in our DFT code, 3 runs (45 to 91 atoms): 19 to 33 s each on one H200.", "r²SCAN transmission in our DFT code, 3 runs (181 atoms): 248 to 253 s each on one H200.", "PBEsol transmission in our DFT code (181 atoms): 188 s on one H200.", "LDA transmission in our DFT code (181 atoms): 207 s on one H200.", "r²SCAN transmission in our DFT code (181 atoms): 116 s on one H100."]}